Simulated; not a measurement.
{"formula": "Pb2OsF8", "space_group": "P-1", "property": "refractive index and optical absorption", "method": {"name": "r²SCAN+rVV10 by independent particles, moved to HSE06's gap, without excitons, local fields, phonons or spin–orbit coupling", "program": "dft", "known_error": "We have no test on magnets, and in our tests on 54 other crystals with direct gaps over 1.2 eV, it missed the refractive index measured below the gap by 3% on average."}, "notes": ["Spin–orbit coupling, which is left out, may change the gap and this spectrum.", "The onsets share the error of HSE06's gap. In our one test on a magnet of a 4d or 5d metal HSE06's gap was about 2 eV wider than the measured one, and in 44 magnetic insulators of 3d metals it missed by 0.7 eV on average.", "The remaining notes are on the crystal's structure and ground state.", "Without a U, the gap in r²SCAN+rVV10 of a compound with moments on an open d shell can be several times too narrow.", "The magnetic orders were compared without spin–orbit coupling, which is strong on Os, and can change which is lowest.", "r²SCAN+rVV10 can choose the wrong magnetic order, or give one to a crystal that really has none."], "caution": "The crystal's structure or ground state is in some doubt; see the notes after the results.", "structure": {"cell": {"a": 4.674, "b": 6.613, "c": 7.175, "alpha": 64.69, "beta": 75, "gamma": 50.38}, "sites": [["Pb", "2i", 0.0054, 0.6671, 0.657], ["Os", "1a", 0, 0, 0], ["F", "2i", 0.2418, -0.0073, 0.7301], ["F", "2i", -0.1221, 0.3619, 0.9623], ["F", "2i", 0.3616, 0.3936, 0.4551], ["F", "2i", 0.4424, 0.8132, 0.1416]], "relaxed_in": "r²SCAN+rVV10", "starting_structure": "a calculated one from the Alexandria database"}, "values": {"refractive_index_at_long_wavelengths": 1.8, "electronic_permittivity": 3.24, "refractive_index_at_589_nm": 1.84, "refractive_index_at_589_nm_by_polarisation": {"at 54° from b": 1.82, "at 14° from a": 1.84, "at 34° from c": 1.86}, "birefringence_at_long_wavelengths": 0.033, "birefringence_at_589_nm": 0.041, "abbe_number": null, "onset_of_direct_absorption_at_1_per_μm_eV": 2.43, "onset_above_band_gap_eV": 0.01, "onset_of_direct_absorption_at_10_per_μm_eV": 5.19, "direct_absorption_at_589_nm_per_μm": 0, "efficiency_of_an_ideal_solar_cell_0.5_μm_thick_by_direct_absorption_percent": 3.7}, "ground_state": {"method": "r²SCAN+rVV10", "program": "dft", "energy_above_hull_meV_per_atom": 36, "magnetic_order": "antiferromagnetic", "kind_of_order_is_decided_in_this_method": false}, "notes_on_the_results": {"notes": ["Every transition is moved up by 1.56 eV, which makes the least direct gap 2.43 eV, as in HSE06. That is also its band gap, to within 0.02 eV.", "The transition across r²SCAN+rVV10's least direct gap is forbidden or nearly so: its Kane energy 2|p|²/m is under 0.01 eV. No transition at that point up to 3.0 eV higher has a mean Kane energy of 1 eV.", "Some polarisation reaches 1 per μm at 2.43 eV, and each has done so by 3.09 eV. But they don't all reach it at once until 3.73 eV.", "Up to 9 eV, the mean ε₂, smoothed by 0.1 eV, has peaks of 0.16 at 3.8 eV, 0.87 at 5.3 eV and 2.9 at 7.4 eV.", "The mean index doesn't rise from 656 nm to 486, where it is 1.83 and 1.74, so it has no Abbe number.", "Sunlight (AM1.5G) offers 7.3 mA/cm² above the band gap of 2.42 eV, of which a film 500 nm thick on a mirror, with no reflection at its front, absorbs 1.9. With only the radiative loss of a perfect absorber with that gap, a film's efficiency would be 3.7%. That is as uncertain as the absorption near the edge.", "The shift exceeds the gap that it corrects, so the strength of the absorption near the edge is uncertain. Where that absorption is strong, the index is uncertain too, even at long wavelengths. In a magnet one shift for all transitions is crude, and those within an ion's own shell, which colour many such crystals, are missing. Local fields would lower the index and the absorption most for light polarised perpendicular to its layers. In our tests on four layered semiconductors, that index less the one within the layers was 0.2 to 0.6 too high, so a large birefringence may be half the real one, and a small one many times too small or of the wrong sign. With Pb, spin–orbit coupling could lower the edge by anything from almost nothing to about 1.2 eV, and no value from this spectrum is corrected for that. If p, d or f levels of Pb and Os form a band edge, spin–orbit coupling mixes them, which can brighten a weak or forbidden transition, though not one that parity forbids, and can shrink the spread between polarisations.", "The remaining notes are on the crystal's structure and ground state.", "The crystal's relaxation moved far from the starting structure.", "The magnetic order is undecided, since the lowest states are too close to rank with confidence.", "The gap depends on the order: in r²SCAN+rVV10 and on the same k-points, another state, with a net moment of 2.0 μB per formula unit, has a gap that is 0.11 eV narrower."]}, "run_times": {"this_property": ["HSE06 single point with band energies (22 atoms, 24 k-points, bands at 5 k-points, spin-polarised): 76 s on 16 vCPUs (Intel Xeon).", "r²SCAN+rVV10 single point with independent-particle optics (22 atoms, 140 k-points, 70-point k-mesh for the optics, 177 bands, k·p interpolation between the k-points, spin-polarised): 1.9 min on 16 vCPUs (Intel Xeon).", "r²SCAN+rVV10 single point with independent-particle optics (22 atoms, 140 k-points, 1 k-point for the optics, 39 empty bands, spin-polarised): 70 s on 16 vCPUs (Intel Xeon).", "Together these used 69 vCPU-minutes."]}}